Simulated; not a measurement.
{"formula": "Al2CrF9", "space_group": "P-3m1", "property": "magnetic ground state among collinear orders", "method": {"name": "r²SCAN+U (U = 1 eV on Cr)", "program": "dft", "known_error": "On oxides and halides with a U in our tests, it told rightly whether a magnet has a net moment or is an antiferromagnet in 158 of 184, missed measured ordered moments by 0.3 μB on average, and gave an order to 10 of 11 that really have none. Its competing phases and elements may have used one too. Put on one zero, their energies agreed within 0.13 meV per atom in nine of ten, but about one magnetic run in fifty ended in another state."}, "notes": ["The moments are spins alone, and a site's is that within a sphere whose radius is about 0.4 of its atom's shortest bond.", "In our tests on five chlorides and bromides, the gap in r²SCAN with a U was up to 1.5 eV too narrow. We have tested no fluoride, whose gap may be several eV too narrow.", "The nearest spins form triangles, whose three spins can't all be opposed. So a non-collinear order, which this search leaves out, may be lower."], "caution": "Some of these results are doubtful; see the notes after them.", "structure": {"cell": {"a": 5.18, "c": 6.367}, "sites": [["Al", "2d", "1/3", "2/3", 0.3407], ["Cr", "1a", 0, 0, 0], ["F", "3f", 0.5, 0, 0.5], ["F", "6i", 0.1711, 0.8289, 0.1753]], "relaxed_in": "r²SCAN+U (U = 1 eV on Cr)", "starting_structure": "a calculated one, made by putting other elements into a structure from the Materials Project or the Crystallography Open Database and relaxing it with the learned potential PET-OMat"}, "values": {"magnetic_order": "antiferromagnetic", "kind_of_order_is_decided_in_this_method": true, "net_moment_μB_per_formula_unit": 0.0, "site_moments_μB": {"Cr": [2.4, -2.4]}, "list_of_orders": [{"order": "the ground state's order (spins opposed in 2/3 of the Cr–Cr pairs at 5.18 Å and none at 6.37 Å)", "energy_meV_per_magnetic_atom": -0.6}, {"order": "spins opposed in 2/3 of the Cr–Cr pairs at 5.18 Å and all at 6.37 Å", "energy_meV_per_magnetic_atom": -0.6}, {"order": "parallel spins", "energy_meV_per_magnetic_atom": 0}, {"order": "spins opposed in none of the Cr–Cr pairs at 5.18 Å and all at 6.37 Å", "energy_meV_per_magnetic_atom": 0.0}]}, "ground_state": {"method": "r²SCAN+U", "program": "dft", "energy_above_hull_meV_per_atom": 25}, "notes_on_the_results": {"notes": ["By their coarse meshes of k-points, the list's energies can be several meV off.", "The lowest orders that were compared lie within 1 meV per magnetic atom of each other, so in this method the crystal would order only below about 10 K, if at all, unless other pairs of spins couple more strongly.", "Spins are opposed in 2/3 of the Cr–Cr pairs at 5.18 Å and in none at 6.37 Å. The spins form alternating (100) layers, 4.5 Å apart.", "This is the lowest state found from five collinear starts. The list's distances and energies, per Cr, are from rougher runs with fewer k-points, on the structure relaxed from parallel spins. With the full k-points, and relaxed only where that promised a gain, this state lies 0.6 meV per Cr below parallel spins. Relaxing this order promised next to no gain, so its structure is the one to which the parallel start relaxed. The list leaves out the state without moments, which lies at +3591."]}}